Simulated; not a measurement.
{"formula": "MnGa2Se4", "space_group": "I-42m", "property": "Bader charges", "method": {"name": "r²SCAN, with Bader's analysis of the density", "program": "our DFT code", "known_error": "In our tests on over 100 crystals, our DFT code's and VASP's mean charges of an element differed by 0.01 e in the median, and by about 0.3 e at most, in perchlorates, where our DFT code's match a calculation with all the electrons."}, "notes": ["A Bader charge is not an oxidation state: in a salt it's usually smaller, and in an alloy it also counts how the atoms share the space.", "Our own script averages the atoms' charges, and gives any maximum of the density on a bond between two like atoms of a non-metal or metalloid to those atoms.", "The remaining notes are on the crystal's structure and ground state.", "A real form can lie above another if it is made at high pressure or temperature. DFT can also misrank two forms, as r²SCAN puts rutile above anatase, and hcp Co above bcc.", "r²SCAN can choose the wrong magnetic order, or give one to a crystal that really has none."], "caution": "The crystal's structure or ground state is in some doubt; see the notes after the results.", "structure": {"cell": {"a": 5.469, "c": 11.677}, "sites": [["Mn", "2a", 0, 0, 0], ["Ga", "4d", 0, 0.5, 0.25], ["Se", "8i", 0.232, 0.232, 0.3755]], "relaxed_in": "r²SCAN", "starting_structure": "a calculated one from the Materials Project"}, "values": {"mean_charges_e": {"Mn": 1.12, "Ga": 1.08, "Se": -0.82}, "mean_basin_volumes_Å3": {"Mn": 15.4, "Ga": 14.6, "Se": 32.5}}, "ground_state": {"method": "r²SCAN", "program": "our DFT code", "energy_above_hull_meV_per_atom": 12, "magnetic_order": "antiferromagnetic"}, "notes_on_the_results": {"notes": ["The remaining notes are on the crystal's structure and ground state.", "The crystal lies 12 meV per atom above another structure of this formula, a measured one (COD 7222755) in space group I-4.", "Without a U, the gap in r²SCAN of a compound with moments on an open d shell can be several times too narrow."]}, "run_times": {"this_property": ["Our DFT code, r²SCAN single point with Bader charges (14 atoms, 128 k-points, spin-polarised): 42 s on 4 vCPUs (AMD EPYC)."]}}